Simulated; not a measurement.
{"title": "Selective deposition: binding and first reactions of MoOF₄ [tetrafluorooxomolybdenum] on bare W(110)", "notation": "A star marks what is bound to the surface.", "series": [{"series": "Selective deposition: MoOF₄ [tetrafluorooxomolybdenum] on each surface", "what_changes": "the surface"}, {"series": "Selective deposition: each precursor on bare W(110)", "what_changes": "the precursor"}], "method": {"slab": "The slab was cut from the bulk crystal, with 4 atomic layers. The lowest 2 are held at the bulk's places. For this record DFT relaxed all but the 32 held atoms of the slab's 64 (W₆₄), in a periodic cell of 10.95 by 10.95 Å at 109° (1.13 nm²) that is 25 Å high.", "dft": "Plane-wave PAW DFT, with a cutoff of 570 eV (around which the plane waves fade out), a 3×3 mesh of k-points centred on Γ, Gaussian smearing of 0.2 eV and a dipole correction. Each gas is one molecule in a box, at the same cutoff. Structures were converged on r²SCAN+rVV10's own forces, to 0.03 eV/Å unless a doubt says otherwise, by our optimiser, in which a learned potential only chooses the next point. Each energy is then a single point with a search for lower electronic states, magnetic ones included. The values in optB88-vdW, rev-vdW-DF2 and RPBE are such single points on r²SCAN+rVV10's structures, and not those methods' own minima or saddles. RPBE has no dispersion term, so can put a state that dispersion binds, as it does a large adsorbed molecule, far too high.", "search_for_poses": "Poses of the whole molecule were proposed by the learned potential PET-MAD-S 1.6.0 and another learned potential, from 208 starts and by brief heating. DFT relaxed 7 of the lowest. The bound state is the lowest that stayed whole, of those and of the reactions' own starts, and a lower one may exist.", "search_for_reactions": "The sorts of reaction were chosen by rule, from the molecule's groups and the face's sites. Each was searched with the potential PET-MAD (PET-MAD-S 1.6, learned from r²SCAN without spin), with D3(BJ) added, from many docked starts at a few sites of each kind and from the lowest poses, by climbing from half-made bonds and by driving them. DFT followed the likeliest paths of the likeliest sorts, going by their tops and by how firmly their products are held. A product is its own path's, and a lower one may lie at another site. A saddle has a negative curvature in DFT, and was followed down on both sides. No barrier was searched for between the gas, the bound state and a path's own start. A lower path, or another reaction altogether, may exist.", "warnings": "The optimiser's points go through the program's interface for dynamics, which can warn of a trajectory's energy whenever the search jumps to an unrelated structure. A real change of electronic state at a given structure shows against its single point, and is then listed as a doubt.", "states": "All of these are r²SCAN+rVV10's, unless a key names another method. An atom's number is its place in the cell, and a bonded neighbour is any atom within about 1.3 times the sum of the covalent radii, which at a saddle can be a mere contact. Energies count from the surface before the step, with any arriving gas far away. An imaginary wavenumber is from DFT's curvature along a direction that the optimiser's model gave, so its size is a lower limit. Atoms' moments are Hirshfeld's. Where a molecule has no bound empty level, its LUMO is a state of its box. A d band's centre is taken from 10 eV below the Fermi level to 5 eV above. The dipole is the whole cell's, and is positive where its positive end is on top. Lists of vibrations hold the other atoms still, and so can give a smaller imaginary one. Positions are those of the molecule and the atoms that hold it, with the vacuum along +z."}, "known_errors": ["This method's transition states missed our check against measurements: r²SCAN+rVV10 put 18 of 19, mostly of small molecules on silicon and metals, lower against the gas than experiments do, and was off by 0.38 eV on average (76% of their mean size, or 3.7 decades in a rate at 250 °C), and rev-vdW-DF2 by 0.30 eV (59%). A second check judged r²SCAN+rVV10's mean errors by pass marks that we fixed beforehand. Its measurements are mostly of small molecules, and its desorptions mostly of weakly bound ones, near 200 K. The 55 free-energy barriers to desorption from metals were 22% off, mostly too high, which passes, but is no better than guessing one value for all (rev-vdW-DF2 was 30% off, mostly too low, and misses). Without Au and Ag r²SCAN+rVV10's error is 32%, which would miss. The 31 on bare oxides and graphite were 18% off, which passes (rev-vdW-DF2 was 29% off, and misses). The 20 prefactors of desorption were 1.5 decades off, mostly too high, which only just passes, but is no better than guessing one value for all. The 16 free-energy barriers to a first reaction on metals were 26% off, mostly too low, which misses (rev-vdW-DF2 was 26% off, mostly too low, and misses). The 14 free-energy barriers to a layer's decomposition on metals were 51% off, mostly too high, which misses, and is no better than guessing one value for all (rev-vdW-DF2 was 50% off, and misses). The worst was four times too high, in a perfect layer that left its fragments no free site, and 3 more layers gave no value. The 10 chances that a precursor reacts at a collision were 4.2 decades off, too high in 8, which misses, and is no better than guessing one value for all (rev-vdW-DF2 was 4.0 decades off, too high in 8, and misses). About half of those references are our estimates from the dose that saturates a face, whereas the calculation is for its best site. The 12 chances that H₂ or CH₄ reacts at a collision with a metal were 1.6 decades off, too high in 12, which passes (rev-vdW-DF2 was 1.0 decades off, too high in 10, and passes). The 43 full layers' densities were 27% off, which misses. On metals the outcome was right for 42 of 43 molecules that react on heating, and 18 of 27 that leave whole, which misses. Another 5 of its slowest cases hadn't ended. No rate was checked for a precursor of Mo, Ru or Hf, on a native oxide, or for any precursor on a layer.", "In r²SCAN+rVV10, 39 bound states moved by 0.02 eV on average (1% of the binding), and by 0.2 eV at most. The tops of 34 fastest reactions moved by 0.11 eV (11% of the barrier): four were lower by 0.1 to 0.5 eV, and three were higher, the worst by 0.8 and 1.2 eV. Once a slower reaction's top fell by 0.5 eV, which made it the fastest. Both searches share their potentials and their rules for sites, so they can miss the same path.", "Outside the rates, energies are electronic ones, extrapolated to no smearing, with no zero-point, thermal or entropy terms and no spin–orbit coupling. They hold for this slab and coverage, and the slab's size wasn't varied for this case.", "The face is one ideal slab, without steps, defects or impurities other than any that its description names, and it carries one such molecule in each cell.", "These are calculated steps on ideal slabs, and no forecast of whether or where a film grows, even where the methods agree. A rule that we built on such steps called 22 of 50 published cases of selective deposition rightly (44%), where always saying “no selectivity” gets 25."], "binding": {"value": {"quantity": "adsorption energy, which is negative where it binds. With its sign turned it's the barrier to desorption, if none lies in the way of adsorption", "eV": {"r²SCAN+rVV10": -4.13, "optB88-vdW": -3.6, "rev-vdW-DF2": -3.56, "RPBE": -2.11}, "agreement": "The slab's 3 methods with dispersion agree on the sign, and span 0.57 eV, or 14% of r²SCAN+rVV10's value. RPBE, without dispersion, has the same sign as r²SCAN+rVV10."}, "relaxed_poses_above_the_lowest_in_r²SCAN+rVV10_eV": "0.00 (it reacted), 0.07 (it reacted), 0.51 (it reacted), 0.60 (it reacted), 0.60 (it reacted), 0.79, 1.17 (it reacted). These are the relaxations' own energies, before any search for a lower magnetic state.", "held_by": "4 bonds between its Mo and the face's W, 3 bonds between its F and the face's W and 1 bond between its O and the face's W", "shortest_distances_Å": {"its Mo to the face's W": 2.69, "its F to the face's W": 2.0, "its O to the face's W": 2.01}, "its_most_stretched_bond": "Mo–F, by 22%", "states": {"the surface alone": {"bonded_neighbours_Å": {"W50": "10 W at 2.68 to 3.16", "W61": "10 W at 2.68 to 3.16"}, "bader_charges_e": {"W50": -0.06, "W61": -0.06}, "work_function_eV": 4.99, "d_band_centres_from_the_fermi_level_eV": {"W50": -0.2, "W61": -0.2}, "dipole_e_Å": 0.06}, "the free molecule": {"bonded_neighbours_Å": {"Mo65": "O66 1.65, F69 1.84, F67 1.84, F68 1.84, F70 1.84"}, "bader_charges_e": {"Mo65": 3.0}, "homo_lumo_gap_eV": {"r²SCAN+rVV10": 4.72}}, "the bound molecule": {"bonded_neighbours_Å": {"W50": "F67 2.14, Mo65 2.69, 10 W at 2.70 to 3.38", "W61": "F69 2.14, Mo65 2.69, 10 W at 2.70 to 3.38", "Mo65": "O66 1.80, F70 1.90, F69 2.01, F67 2.01, F68 2.24, W61 2.69, W50 2.69, W49 2.87, W62 3.10"}, "bader_charges_e": {"W50": 0.26, "W61": 0.26, "Mo65": 1.96, "sum over the atoms from the gas": -1.71}, "work_function_eV": 5.82, "dipole_e_Å": -0.46}}, "vibrations": {"method": "r²SCAN+rVV10, harmonic, with imaginary wavenumbers written as negative", "moving_atoms": "F4MoO", "zero_point_energy_less_the_reactants_eV": -0.01, "wavenumbers_per_cm": [706, 618, 514, 491, 481, 451, 340, 317, 254, 235, 198, 183, 148, 139, 137, 122, 92, 73]}, "positions_Å": "W49 3.65 5.16 12.80; W50 2.80 7.84 12.70; W61 0.85 5.08 12.70; W62 0.03 7.73 12.79; Mo65 1.96 6.36 14.79; O66 3.43 5.32 14.79; F67 2.93 8.11 14.82; F68 0.13 7.65 14.79; F69 0.63 4.86 14.82; F70 1.63 6.59 16.65"}, "reactions": [{"sort": "scission of its Mo–O bond", "equation": "MoOF₄ → MoF₄* + O*", "reacting_bonds": {"where_the_path's_search_began": "over one W atom", "bonds_to_break": ["Mo65–O66"], "pairs_that_the_search_drew_together": ["Mo65–W52", "O66–W52"]}, "outcome": "One saddle was found on the path.", "values": [{"quantity": "energy of the highest saddle, from the reactants apart", "eV": {"r²SCAN+rVV10": -4.27, "optB88-vdW": -3.64, "rev-vdW-DF2": -3.59, "RPBE": -1.98}, "agreement": "The slab's 3 methods with dispersion agree on the sign, and span 0.68 eV, or 16% of r²SCAN+rVV10's value. RPBE, without dispersion, has the same sign as r²SCAN+rVV10."}, {"quantity": "largest rise to a saddle on the path itself", "definition": "The energy of the saddle less that of the path's start.", "eV": {"r²SCAN+rVV10": 0.16, "optB88-vdW": 0.11, "rev-vdW-DF2": 0.13, "RPBE": 0.08}, "agreement": "The slab's 3 methods with dispersion span 0.05 eV, or 31% of r²SCAN+rVV10's value."}, {"quantity": "reaction energy with all the products on the surface, from the reactants apart", "eV": {"r²SCAN+rVV10": -5.11, "optB88-vdW": -4.43, "rev-vdW-DF2": -4.41, "RPBE": -2.83}, "agreement": "The slab's 3 methods with dispersion agree on the sign, and span 0.70 eV, or 14% of r²SCAN+rVV10's value. RPBE, without dispersion, has the same sign as r²SCAN+rVV10."}], "notes": ["In the potential, 1 of the 22 paths that were found reached the product with no saddle."], "states": [{"state": "the path's start", "is": "a minimum", "energy_eV": -4.43, "lengths_Å": {"Mo65–O66": 2.19, "Mo65–W52": 2.57, "O66–W52": 2.07}, "bonded_neighbours_Å": {"W52": "O66 2.07, Mo65 2.57, 10 W at 2.66 to 3.32", "Mo65": "F70 1.88, F68 2.01, F67 2.03, F69 2.11, O66 2.19, W52 2.57, W63 2.82, W64 2.88, W51 3.04", "O66": "W49 2.02, W52 2.07, W64 2.27, Mo65 2.19"}, "bader_charges_e": {"W52": 0.34, "Mo65": 1.63, "O66": -1.16, "sum over the atoms from the gas": -2.22}, "work_function_eV": 5.19, "dipole_e_Å": -0.07, "other_bonds_since_the_reactants": "W49–O66, W51–Mo65, W51–F69, W63–Mo65, W63–F68, W64–Mo65, W64–O66 and W64–F67 formed"}, {"state": "the saddle", "is": "a saddle", "energy_eV": -4.27, "lengths_Å": {"Mo65–O66": 2.35, "Mo65–W52": 2.45, "O66–W52": 2.06}, "imaginary_wavenumber_per_cm": 101, "bonded_neighbours_Å": {"W52": "O66 2.06, Mo65 2.45, 10 W at 2.68 to 3.28", "Mo65": "F70 1.86, F67 2.01, F68 2.01, F69 2.10, O66 2.35, W52 2.45, W63 2.97, W51 3.01, W64 3.13", "O66": "W49 1.95, W52 2.06, Mo65 2.35"}, "bader_charges_e": {"W52": 0.36, "Mo65": 1.64, "O66": -1.11, "sum over the atoms from the gas": -2.15}, "work_function_eV": 5.16, "dipole_e_Å": -0.05, "other_bonds_since_the_reactants": "W49–O66, W51–Mo65, W51–F69, W63–Mo65, W63–F68, W64–Mo65 and W64–F67 formed"}, {"state": "the path's end", "is": "a minimum", "energy_eV": -5.11, "lengths_Å": {"Mo65–O66": 3.3, "Mo65–W52": 2.54, "O66–W52": 2.11}, "bonded_neighbours_Å": {"W52": "O66 2.11, Mo65 2.54, 10 W at 2.72 to 3.30", "Mo65": "F70 1.86, F68 2.01, F69 2.02, F67 2.04, W52 2.54, W63 2.80, W51 2.90, W64 3.06", "O66": "W49 2.00, W53 2.02, W52 2.11"}, "bader_charges_e": {"W52": 0.38, "Mo65": 1.48, "O66": -1.14, "sum over the atoms from the gas": -2.38}, "moments_muB": {"cell": 0.52, "W52": -0.03, "Mo65": 0.5, "O66": 0.0}, "work_function_eV": 5.17, "dipole_e_Å": -0.05, "other_bonds_since_the_reactants": "W49–O66, W51–Mo65, W51–F69, W53–O66, W63–Mo65, W63–F68, W64–Mo65 and W64–F67 formed"}], "vibrations_at_its_top": {"method": "r²SCAN+rVV10, harmonic, with imaginary wavenumbers written as negative", "moving_atoms": "F4MoO", "zero_point_energy_less_the_reactants_eV": -0.02, "wavenumbers_per_cm": [645, 540, 483, 455, 431, 370, 351, 332, 308, 278, 241, 233, 207, 176, 126, 89, 89, -66]}, "positions_Å": {"the saddle": "W49 3.64 5.18 12.74; W51 5.46 0.00 12.80; W52 4.65 2.58 12.61; W63 2.71 -0.06 12.71; W64 1.75 2.58 12.73; Mo65 3.94 1.69 14.78; O66 4.21 3.92 14.11; F67 2.11 2.51 14.83; F68 2.72 0.08 14.81; F69 5.29 0.08 14.87; F70 5.26 2.33 15.93", "the path's end": "W49 3.60 5.22 12.64; W51 5.45 0.01 12.79; W52 4.61 2.60 12.68; W53 6.39 5.15 12.67; W63 2.69 -0.08 12.68; W64 1.83 2.56 12.79; Mo65 3.84 1.38 14.77; O66 4.95 4.34 13.83; F67 2.12 2.45 14.92; F68 2.61 -0.21 14.77; F69 5.33 0.02 14.93; F70 4.76 2.59 15.85"}}, {"sort": "scission of its Mo–F bond", "equation": "MoOF₄ → MoOF₃* + F*", "reacting_bonds": {"where_the_path's_search_began": "over one W atom", "bonds_to_break": ["Mo65–F70"], "pairs_that_the_search_drew_together": ["Mo65–W60", "F70–W60"]}, "outcome": "One saddle was found on the path. Another proposed path has a saddle 0.25 eV lower in r²SCAN+rVV10, but was passed over, as its product was poorer or its other stages higher or not found.", "values": [{"quantity": "barrier, from the bound molecule to the highest saddle", "eV": {"r²SCAN+rVV10": 0.05, "optB88-vdW": 0.06, "rev-vdW-DF2": 0.06, "RPBE": 0.08}, "agreement": "The slab's 3 methods with dispersion span 0.01 eV, about a value near zero."}, {"quantity": "energy of the highest saddle, from the reactants apart", "eV": {"r²SCAN+rVV10": -4.07, "optB88-vdW": -3.55, "rev-vdW-DF2": -3.5, "RPBE": -2.02}, "agreement": "The slab's 3 methods with dispersion agree on the sign, and span 0.57 eV, or 14% of r²SCAN+rVV10's value. RPBE, without dispersion, has the same sign as r²SCAN+rVV10."}, {"quantity": "reaction energy with all the products on the surface, from the reactants apart", "eV": {"r²SCAN+rVV10": -4.86, "optB88-vdW": -4.3, "rev-vdW-DF2": -4.23, "RPBE": -2.75}, "agreement": "The slab's 3 methods with dispersion agree on the sign, and span 0.63 eV, or 13% of r²SCAN+rVV10's value. RPBE, without dispersion, has the same sign as r²SCAN+rVV10."}], "notes": ["In the potential, 4 of the 23 paths that were found reached the product with no saddle."], "states": [{"state": "the saddle", "is": "a saddle", "energy_eV": -4.07, "lengths_Å": {"Mo65–F70": 2.06, "Mo65–W60": 2.61, "F70–W60": 2.14}, "imaginary_wavenumber_per_cm": 65, "bonded_neighbours_Å": {"W60": "F70 2.14, Mo65 2.61, 10 W at 2.71 to 3.37", "Mo65": "O66 1.81, F67 1.88, F69 2.03, F70 2.06, F68 2.27, W60 2.61, W61 2.81, W64 2.93, W57 3.09", "F70": "Mo65 2.06, W60 2.14"}, "bader_charges_e": {"W60": 0.26, "Mo65": 1.89, "F70": -0.7, "sum over the atoms from the gas": -1.8}, "work_function_eV": 5.64, "dipole_e_Å": -0.35, "other_bonds_since_the_reactants": "W57–Mo65, W57–F68, W61–Mo65, W61–F69, W64–Mo65 and W64–O66 formed"}, {"state": "the path's end", "is": "a minimum", "energy_eV": -4.86, "lengths_Å": {"Mo65–F70": 3.83, "Mo65–W60": 2.5, "F70–W60": 3.24}, "bonded_neighbours_Å": {"W60": "Mo65 2.50, 10 W at 2.62 to 3.25", "Mo65": "O66 1.85, F67 1.86, F69 2.05, F68 2.11, W60 2.50, W64 2.90, W61 2.97, W57 3.12", "F70": "W55 2.11, W59 2.14"}, "bader_charges_e": {"W60": 0.04, "Mo65": 1.61, "F70": -0.72, "sum over the atoms from the gas": -2.15}, "work_function_eV": 5.19, "dipole_e_Å": -0.07, "other_bonds_since_the_reactants": "W55–F70, W57–Mo65, W57–F68, W59–F70, W61–Mo65, W61–F69, W64–Mo65 and W64–O66 formed"}]}], "rates": {"about": "Rates are by transition-state theory, from each named method's energies on r²SCAN+rVV10's structures, with a value for each temperature. The spread is the range of the methods' logarithms. rev-vdW-DF2 and optB88-vdW are close kin, so their agreement shows little. Gases are ideal, with their translation, rigid rotation, symmetry number and spin. Calculated vibrations are r²SCAN+rVV10's harmonic ones, of the whole molecule and of the surface's light atoms that it engages. A small imaginary one counts as real, and any under 50 cm⁻¹ is raised to that. Estimated vibrations come from a rule of ours, which turns a gas's rigid motions into soft vibrations and is fitted to calculated ones, so their prefactors are only typical ones. On 919 calculated states, most of them outside that fit, it misses the free energy's thermal part by 12% on average (about 13-fold in a rate at 280 °C), and by far more with bulky ligands, so it's shifted to match a like calculated state where there is one. Every site is taken to cover 0.2 nm², to match the calculated one, to ignore its neighbours and to trap each molecule that strikes it while it's empty. Desorption follows from that by detailed balance. “At once” marks a constant over kT/h, about 10¹³ s⁻¹, where this theory fails and no spread is given. A reaction's rate is how fast an unreacted site is converted for good, if that were its only reaction. A product can fall back until its by-product leaves, or until a further step uses it up, which is assumed to take a second. Only the time that a site spends unreacted is counted, so a rate can exceed that step's. The rate includes the wait for a molecule, so it can't exceed the collisions, and methods that all reach that limit may still differ on the barrier. Tunnelling, other conformers and a weakly bound molecule's free gliding are left out, so the spread isn't the whole error. These are single steps on an ideal face, and not rates of growth.", "celsius": [150, 250, 350, 450], "gas_pressure_Pa": 10, "log10_collisions_with_a_site_per_second": [4.3, 4.2, 4.2, 4.2], "the_whole_molecule": {"vibrations": "calculated", "entropy_of_adsorption_J_per_mol_K_at_250_C_and_1_bar": -187, "desorption": {"log10_prefactor_per_second_at_250_C": 17.8, "arrhenius_activation_energy_eV_at_250_C": {"r²SCAN+rVV10": 4.04, "rev-vdW-DF2": 3.48, "optB88-vdW": 3.52}, "log10_rate_constant_per_second": {"r²SCAN+rVV10": [-30.4, -21.2, -15.0, -10.5], "rev-vdW-DF2": [-23.7, -15.8, -10.4, -6.5], "optB88-vdW": [-24.2, -16.2, -10.7, -6.9], "spread": [6.7, 5.4, 4.6, 4.0]}}, "log10_share_of_sites_taken_if_it_did_not_react": {"r²SCAN+rVV10": [0.0, 0.0, 0.0, 0.0], "rev-vdW-DF2": [0.0, 0.0, 0.0, 0.0], "optB88-vdW": [0.0, 0.0, 0.0, 0.0], "spread": [0.0, 0.0, 0.0, 0.0]}}, "reactions": [{"equation": "MoOF₄ → MoF₄* + O*", "vibrations": "calculated", "over_its_transition_state_from_the_bound_molecule": {"log10_rate_constant_per_second": {"r²SCAN+rVV10": ["at once", "at once", "at once", "at once"], "rev-vdW-DF2": [12.6, 12.5, 12.4, 12.4], "optB88-vdW": [12.6, 12.5, 12.5, 12.4]}}, "log10_reverse_rate_constant_per_second": {"r²SCAN+rVV10": [2.4, 4.3, 5.6, 6.6], "rev-vdW-DF2": [2.7, 4.5, 5.8, 6.7], "optB88-vdW": [3.0, 4.8, 6.0, 6.9], "spread": [0.6, 0.5, 0.4, 0.3]}, "log10_chance_that_a_colliding_molecule_reacts_before_it_leaves": {"r²SCAN+rVV10": [0.0, 0.0, 0.0, 0.0], "rev-vdW-DF2": [0.0, 0.0, 0.0, 0.0], "optB88-vdW": [0.0, 0.0, 0.0, 0.0], "spread": [0.0, 0.0, 0.0, 0.0]}, "log10_rate_per_site_per_second_if_it_were_the_only_reaction": {"r²SCAN+rVV10": [4.3, 4.2, 4.2, 4.2], "rev-vdW-DF2": [4.3, 4.2, 4.2, 4.1], "optB88-vdW": [4.3, 4.2, 4.2, 4.1], "spread": [0.0, 0.0, 0.0, 0.1]}}, {"equation": "MoOF₄ → MoOF₃* + F*", "vibrations": "calculated and estimated", "over_its_transition_state_from_the_bound_molecule": {"log10_prefactor_per_second_at_250_C": 12.2, "log10_rate_constant_per_second": {"r²SCAN+rVV10": [11.5, 11.6, 11.7, 11.8], "rev-vdW-DF2": [11.4, 11.6, 11.7, 11.7], "optB88-vdW": [11.5, 11.6, 11.7, 11.8], "spread": [0.1, 0.0, 0.0, 0.1]}}, "log10_rate_per_site_per_second_if_it_were_the_only_reaction": {"r²SCAN+rVV10": [4.3, 4.2, 4.2, 4.1], "rev-vdW-DF2": [4.3, 4.2, 4.2, 4.0], "optB88-vdW": [4.3, 4.2, 4.2, 4.0], "spread": [0.0, 0.0, 0.0, 0.1]}}]}, "run_times": ["placing of the adsorbate's starts, by geometry alone: 4 s on 4 vCPUs (AMD EPYC).", "relaxations with a learned potential, and not DFT, 2 runs (70 atoms): 2 to 26 s each on one shared H100.", "anneals by molecular dynamics, and relaxations with a learned potential, and not DFT, 3 runs (70 atoms): 28 to 75 s each on one shared H100.", "search for poses with the learned potential PET-MAD-S 1.6.0 and D3 (70 atoms): 733 s on 16 vCPUs (AMD EPYC).", "r²SCAN+rVV10 relaxation, with the learned potential PET-MAD choosing the steps, 9 runs (64 to 70 atoms): 106 to 717 s each on 16 vCPUs (AMD EPYC, Intel Xeon).", "r²SCAN+rVV10 single point, with a search for lower electronic states, 9 runs (64 to 70 atoms): 616 to 2,273 s each on 16 vCPUs (AMD EPYC, Intel Xeon).", "r²SCAN+rVV10 relaxation of a molecule in the DFT code, with the learned potential PET-MAD choosing the steps (6 atoms): 30 s on 8 vCPUs (AMD EPYC).", "r²SCAN+rVV10 single point of a molecule in the DFT code, with a search for lower electronic states (6 atoms): 47 s on 8 vCPUs (AMD EPYC).", "search for the step's paths with the learned potential PET-MAD and D3(BJ), 2 runs (70 atoms): 1,193 to 1,285 s each on 16 vCPUs (AMD EPYC).", "r²SCAN+rVV10 search for saddles and their ends in the DFT code, with the learned potential PET-MAD choosing the steps, 2 runs (70 atoms): 3,145 to 5,833 s each on 32 vCPUs (AMD EPYC, Intel Xeon).", "rev-vdW-DF2 single point of a molecule in the DFT code, with a search for lower electronic states (6 atoms): 29 s on 8 vCPUs (AMD EPYC).", "optB88-vdW single point of a molecule in the DFT code, with a search for lower electronic states (6 atoms): 25 s on 8 vCPUs (AMD EPYC).", "RPBE single point of a molecule in the DFT code, with a search for lower electronic states (6 atoms): 22 s on 8 vCPUs (Intel Xeon).", "rev-vdW-DF2 single point, with a search for lower electronic states, 2 runs (64 to 70 atoms): 468 to 933 s each on 16 vCPUs (Intel Xeon).", "optB88-vdW single point, with a search for lower electronic states, 2 runs (64 to 70 atoms): 494 to 575 s each on 16 vCPUs (AMD EPYC, Intel Xeon).", "RPBE single point, with a search for lower electronic states, 2 runs (64 to 70 atoms): 352 to 394 s each on 16 vCPUs (AMD EPYC).", "rev-vdW-DF2 single points on 3 structures in the DFT code, with a search for lower electronic states (70 atoms): 2,599 s on 16 vCPUs (Intel Xeon).", "optB88-vdW single points on 3 structures in the DFT code, with a search for lower electronic states (70 atoms): 1,068 s on 16 vCPUs (AMD EPYC).", "RPBE single points on 3 structures in the DFT code, with a search for lower electronic states (70 atoms): 1,614 s on 16 vCPUs (Intel Xeon).", "rev-vdW-DF2 single points on 3 structures in the DFT code, with a search for lower electronic states (70 atoms): 3,293 s on 32 vCPUs (Intel Xeon).", "optB88-vdW single points on 3 structures in the DFT code, with a search for lower electronic states (70 atoms): 2,457 s on 32 vCPUs (Intel Xeon).", "RPBE single points on 3 structures in the DFT code, with a search for lower electronic states (70 atoms): 555 s on 32 vCPUs (AMD EPYC).", "r²SCAN+rVV10 force constants by finite differences in the DFT code, 8 runs (70 atoms): 1,353 to 3,214 s each on 16 vCPUs (Intel Xeon).", "r²SCAN+rVV10 force constants by finite differences in the DFT code (6 atoms): 301 s on 8 vCPUs (Intel Xeon)."]}